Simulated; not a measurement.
{"formula": "Ni2P2O7", "space_group": "P2_1/c", "property": "phonon spectrum", "method": {"name": "harmonic phonons by finite displacements in r²SCAN+U", "program": "The DFT code for the forces and phonopy 4.13 for the interpolation, with our own scripts for the force constants and sums", "known_error": "In our tests of r²SCAN on magnetic insulators, mostly with a U, the highest optical frequency at Γ, without any longitudinal shift, was typically 1% from the measured one and at worst 35% (17 crystals), and the entropy, which lacks the spins' part, up to 22% too low (4)."}, "notes": ["The force constants are from frozen waves at 8 distinct wavevectors, on a superlattice that is at least 8 Å across.", "The LO–TO splitting is from Born charges and ε∞ found by perturbation theory with PBEsol+U, on the crystal as relaxed in PBEsol+U, with a U of 6.2 eV on Ni, so the longitudinal modes and the highest frequency are less sure than the rest.", "The optical frequencies at Γ are without the shift of the longitudinal modes.", "On a superlattice under 10 Å across the displacements may be off by 5% or more, since it has few of the long waves on which they rest.", "The sums over the modes are given whether or not the crystal survives to each temperature, and leave out anharmonicity, thermal expansion and the spins' part.", "An instability between the calculated wavevectors could be missed, as could a weak one to a uniform strain.", "The Debye temperature is that of a Debye spectrum with the same mean frequency, and can lie far from the usual one, which rests on the sound waves.", "The dispersion's lines are in the reciprocal axes of the conventional cell, and run from Γ up to the wave that doubles the primitive cell. A point with * is interpolated, which is least sure for the lowest branches, and can make a real mode imaginary. At ζ = 0 the longitudinal modes have their shift for that direction. On a superlattice under 10 Å across, a low mode with * can be off by half or more, as one was in our test of HfVGe.", "Wavevectors q are in the reciprocal axes of the conventional cell.", "The remaining notes are on the crystal's structure and ground state.", "In our tests on oxides of divalent Mn or Ni, the gap in r²SCAN with a U was mostly too narrow, by up to 1.8 eV.", "r²SCAN+U can choose the wrong magnetic order, or give one to a crystal that really has none."], "structure": {"cell": {"a": 4.474, "b": 9.902, "c": 5.209, "beta": 97.39}, "sites": [["Ni", "4e", 0.4031, 0.1565, 0.5818], ["P", "4e", 0.1426, 0.6119, 0.3428], ["O", "2a", 0, 0, 0], ["O", "4e", 0.1165, 0.2046, 0.2605], ["O", "4e", 0.2864, 0.5425, 0.1271], ["O", "4e", 0.3817, 0.6788, 0.5369]], "relaxed_in": "r²SCAN+U (U = 2.4 eV on Ni)", "starting_structure": "a measured one from the Crystallography Open Database"}, "values": {"has_imaginary_modes": false, "highest_frequency_cm-1": 1252, "optical_frequencies_at_gamma_cm-1": [98, 102, 111, 122, 133, 140, 148, 158, 168, 181, 202, 211, 214, 225, 227, 236, 246, 248, 250, 258, 268, 281, 289, 308, 317, 330, 344, 378, 393, 402, 411, 426, 441, 456, 471, 472, 497, 512, 519, 527, 538, 554, 558, 561, 587, 596, 602, 725, 727, 942, 957, 1037, 1045, 1046, 1067, 1068, 1089, 1090, 1094, 1102, 1107, 1167, 1218], "highest_longitudinal_frequency_at_gamma_cm-1": 1252, "frequencies_at_zone_boundary_cm-1": {"q = (0, 1/2, 0)": [65, 65, 73, 73, 103, 103, 128, 128, 152, 152, 155, 155, 183, 183, 192, 192, 227, 227, 243, 243, 254, 254, 284, 284, 286, 286, 313, 313, 339, 339, 385, 385, 409, 409, 432, 432, 460, 460, 492, 492, 517, 517, 536, 536, 559, 559, 590, 590, 611, 611, 726, 726, 955, 955, 1041, 1041, 1068, 1068, 1092, 1092, 1094, 1094, 1107, 1107, 1222, 1222], "q = (1/2, 1/2, 1/2)": [78, 78, 106, 106, 139, 139, 148, 148, 156, 156, 166, 166, 186, 186, 198, 198, 220, 220, 234, 234, 254, 254, 273, 273, 286, 286, 327, 327, 329, 329, 361, 361, 409, 409, 417, 417, 461, 461, 467, 467, 520, 520, 546, 546, 564, 564, 568, 568, 592, 592, 732, 732, 948, 948, 1034, 1034, 1059, 1059, 1085, 1085, 1111, 1111, 1138, 1138, 1179, 1179], "q = (1/2, 0, 1/2)": [82, 82, 113, 113, 137, 137, 153, 153, 161, 161, 162, 162, 178, 178, 201, 201, 215, 215, 231, 231, 254, 254, 277, 277, 283, 283, 329, 329, 330, 330, 362, 362, 402, 402, 424, 424, 462, 462, 466, 466, 518, 518, 545, 545, 561, 561, 571, 571, 594, 594, 731, 731, 948, 948, 1034, 1034, 1059, 1059, 1087, 1087, 1106, 1106, 1139, 1139, 1180, 1180], "q = (1/2, 0, 0)": [86, 100, 122, 127, 129, 135, 136, 156, 164, 167, 173, 173, 193, 202, 207, 208, 208, 222, 236, 244, 249, 255, 260, 269, 277, 277, 288, 294, 339, 359, 375, 376, 400, 417, 419, 420, 457, 464, 478, 480, 519, 532, 539, 542, 551, 562, 566, 589, 589, 594, 726, 729, 947, 970, 1023, 1027, 1058, 1065, 1070, 1071, 1078, 1095, 1163, 1173, 1174, 1227], "q = (1/2, 1/2, 0)": [98, 98, 121, 121, 131, 131, 148, 148, 154, 154, 184, 184, 193, 193, 205, 205, 216, 216, 236, 236, 261, 261, 270, 270, 277, 277, 287, 287, 343, 343, 372, 372, 413, 413, 421, 421, 461, 461, 477, 477, 522, 522, 546, 546, 561, 561, 573, 573, 592, 592, 727, 727, 957, 957, 1027, 1027, 1062, 1062, 1072, 1072, 1080, 1080, 1169, 1169, 1202, 1202], "q = (0, 0, 1/2)": [103, 103, 117, 117, 129, 129, 136, 136, 158, 158, 179, 179, 190, 190, 216, 216, 219, 219, 239, 239, 243, 243, 255, 255, 277, 277, 312, 312, 333, 333, 380, 380, 417, 417, 437, 437, 468, 468, 476, 476, 514, 514, 529, 529, 546, 546, 584, 584, 608, 608, 729, 729, 960, 960, 1035, 1035, 1049, 1049, 1075, 1075, 1103, 1103, 1144, 1144, 1204, 1204], "q = (0, 1/2, 1/2)": [114, 114, 117, 117, 123, 123, 147, 147, 154, 154, 163, 163, 197, 197, 207, 207, 228, 228, 229, 229, 250, 250, 260, 260, 280, 280, 303, 303, 332, 332, 384, 384, 418, 418, 437, 437, 469, 469, 477, 477, 514, 514, 527, 527, 557, 557, 569, 569, 612, 612, 730, 730, 960, 960, 1036, 1036, 1050, 1050, 1073, 1073, 1111, 1111, 1133, 1133, 1208, 1208]}, "dispersion_cm-1": {"(ζ, 0, 0)": {"ζ = 0": [0, 0, 0, 98, 102, 112, 125, 133, 140, 148, 158, 175, 181, 202, 211, 214, 225, 227, 236, 246, 248, 250, 258, 281, 289, 308, 309, 330, 335, 344, 378, 393, 402, 411, 426, 442, 456, 472, 476, 497, 519, 524, 527, 538, 554, 558, 561, 587, 596, 609, 725, 727, 942, 964, 1037, 1045, 1046, 1068, 1089, 1090, 1092, 1094, 1102, 1167, 1193, 1236], "ζ = 1/4*": [79, 82, 104, 104, 121, 126, 126, 140, 143, 146, 160, 171, 178, 197, 200, 207, 214, 225, 244, 246, 247, 256, 274, 275, 283, 285, 306, 321, 339, 352, 376, 377, 408, 409, 419, 430, 458, 470, 474, 496, 520, 525, 539, 540, 552, 554, 563, 588, 598, 599, 725, 728, 955, 955, 1030, 1033, 1058, 1058, 1072, 1074, 1087, 1107, 1133, 1171, 1191, 1227], "ζ = 1/2": [86, 100, 122, 127, 129, 135, 136, 156, 164, 167, 173, 173, 193, 202, 207, 208, 208, 222, 236, 244, 249, 255, 260, 269, 277, 277, 288, 294, 339, 359, 375, 376, 400, 417, 419, 420, 457, 464, 478, 480, 519, 532, 539, 542, 551, 562, 566, 589, 589, 594, 726, 729, 947, 970, 1023, 1027, 1058, 1065, 1070, 1071, 1078, 1095, 1163, 1173, 1174, 1227]}, "(0, ζ, 0)": {"ζ = 0": [0, 0, 0, 102, 102, 111, 122, 133, 141, 148, 158, 168, 186, 202, 211, 214, 225, 227, 236, 246, 249, 250, 258, 268, 289, 308, 309, 317, 330, 344, 378, 393, 402, 411, 429, 441, 456, 471, 472, 500, 512, 527, 530, 538, 554, 561, 587, 596, 602, 615, 725, 727, 954, 957, 1037, 1045, 1067, 1068, 1089, 1089, 1094, 1102, 1104, 1107, 1218, 1223], "ζ = 1/4*": [34, 40, 57, 91, 95, 116, 119, 133, 144, 149, 157, 170, 187, 189, 199, 202, 221, 233, 239, 245, 248, 259, 269, 272, 290, 298, 314, 314, 334, 343, 379, 391, 405, 411, 430, 437, 457, 464, 482, 498, 514, 522, 534, 537, 556, 561, 588, 593, 606, 614, 725, 727, 954, 957, 1038, 1044, 1067, 1068, 1090, 1091, 1093, 1099, 1105, 1107, 1220, 1223], "ζ = 1/2": [65, 65, 73, 73, 103, 103, 128, 128, 152, 152, 155, 155, 183, 183, 192, 192, 227, 227, 243, 243, 254, 254, 284, 284, 286, 286, 313, 313, 339, 339, 385, 385, 409, 409, 432, 432, 460, 460, 492, 492, 517, 517, 536, 536, 559, 559, 590, 590, 611, 611, 726, 726, 955, 955, 1041, 1041, 1068, 1068, 1092, 1092, 1094, 1094, 1107, 1107, 1222, 1222]}, "(0, 0, ζ)": {"ζ = 0": [0, 0, 0, 98, 102, 116, 122, 133, 140, 148, 158, 178, 181, 202, 211, 214, 225, 230, 236, 246, 248, 254, 258, 268, 281, 289, 308, 330, 342, 344, 378, 393, 402, 411, 426, 442, 456, 471, 472, 497, 514, 519, 527, 538, 558, 561, 579, 587, 596, 627, 725, 727, 942, 973, 1037, 1045, 1046, 1068, 1089, 1090, 1092, 1094, 1102, 1167, 1168, 1239], "ζ = 1/4*": [66, 68, 95, 102, 110, 128, 133, 134, 148, 160, 161, 174, 176, 206, 209, 217, 218, 225, 231, 236, 252, 255, 261, 270, 274, 283, 308, 322, 335, 340, 377, 390, 412, 412, 428, 440, 460, 471, 473, 491, 513, 520, 526, 535, 550, 554, 580, 584, 604, 617, 723, 733, 948, 971, 1035, 1040, 1048, 1059, 1075, 1083, 1098, 1100, 1121, 1163, 1182, 1225], "ζ = 1/2": [103, 103, 117, 117, 129, 129, 136, 136, 158, 158, 179, 179, 190, 190, 216, 216, 219, 219, 239, 239, 243, 243, 255, 255, 277, 277, 312, 312, 333, 333, 380, 380, 417, 417, 437, 437, 468, 468, 476, 476, 514, 514, 529, 529, 546, 546, 584, 584, 608, 608, 729, 729, 960, 960, 1035, 1035, 1049, 1049, 1075, 1075, 1103, 1103, 1144, 1144, 1204, 1204]}}, "density_of_states": {"bin_width_cm-1": 100, "percent_of_modes": [4, 18, 18, 9, 12, 14, 1, 3, 0, 3, 11, 6, 1]}, "mean_frequency_cm-1": 495, "mean_frequency_by_element_cm-1": {"Ni": 203, "P": 651, "O": 533}, "debye_temperature_of_the_mean_frequency_K": 949, "widest_gap_cm-1": 196, "branch_groups": [{"branches": 36, "range_cm-1": [0, 442], "kinetic_energy_percent": {"O": 57, "Ni": 32, "P": 11}}, {"branches": 4, "range_cm-1": [450, 500], "kinetic_energy_percent": {"O": 90}}, {"branches": 10, "range_cm-1": [509, 635], "kinetic_energy_percent": {"O": 74, "P": 24}}, {"branches": 2, "range_cm-1": [721, 740], "kinetic_energy_percent": {"P": 59, "O": 40}}, {"branches": 2, "range_cm-1": [936, 991], "kinetic_energy_percent": {"O": 89, "P": 11}}, {"branches": 12, "range_cm-1": [1023, 1252], "kinetic_energy_percent": {"O": 67, "P": 33}}], "zero_point_energy_meV_per_atom": 92.0, "vibrational_free_energy_meV_per_atom": {"50 K": 92, "100 K": 91, "200 K": 84, "298 K": 71, "600 K": -1, "1000 K": -147}, "vibrational_entropy_J_per_K_mol_atoms": {"50 K": 0.8, "100 K": 3.5, "200 K": 10.0, "298 K": 15.8, "600 K": 29.1, "1000 K": 40.7}, "isochoric_heat_capacity_J_per_K_mol_atoms": {"50 K": 2.0, "100 K": 6.3, "200 K": 12.6, "298 K": 16.3, "600 K": 21.5, "1000 K": 23.5}, "isochoric_specific_heat_at_298_K_J_per_g_K": 0.614, "mean_on_site_force_constant_N_per_m": {"Ni": 173, "P": 1010, "O": 375}, "rms_displacement_along_one_axis_at_298_K_Å": {"Ni": 0.074, "P": 0.061, "O": 0.089}, "rms_displacement_along_one_axis_at_0_K_Å": {"Ni": 0.041, "P": 0.038, "O": 0.057}, "rms_displacement_by_axis_at_298_K_Å": {"Ni": {"a": 0.077, "b": 0.072, "c": 0.072}, "P": {"a": 0.059, "b": 0.061, "c": 0.063}, "O": {"a": 0.09, "b": 0.089, "c": 0.089}}}, "ground_state": {"method": "r²SCAN+U", "program": "dft", "energy_above_hull_meV_per_atom": 0, "magnetic_order": "antiferromagnetic"}, "notes_on_the_results": {"notes": ["The zone's boundary is listed only where a wave doubles the cell. The softest mode there has 47% of its kinetic energy on Ni, 35% on O and 18% on P.", "The forces are those of its calculated antiferromagnetic order at 0 K."]}, "run_times": {"this_property": ["r²SCAN+U single point (22 atoms, 48 k-points, spin-polarised): 53 s on 4 vCPUs (AMD EPYC).", "r²SCAN+U single point, 158 runs (spin-polarised): from 12 s (22 atoms, 48 k-points) to 58 s (44 atoms, 24 k-points) on 16 vCPUs (AMD EPYC), summing to 92 min.", "PBEsol+U single point (22 atoms, 48 k-points, spin-polarised): 28 s on 4 vCPUs (Intel Xeon Platinum 8488C).", "PBEsol+U single point (22 atoms, 168 k-points, spin-polarised): 25 s on 16 vCPUs (AMD EPYC).", "PBEsol+U relaxation (22 atoms, 48 k-points, spin-polarised, 5 steps): 28 s on 4 vCPUs (AMD EPYC 9R45).", "PBEsol+U single point with band energies, 2 runs (22 atoms, 168 k-points, spin-polarised): 68 s (bands at 41 k-points) and 2.9 min (bands at 112 k-points) on 4 vCPUs.", "PBEsol+U single point with band energies (22 atoms, 168 k-points, bands at 10 k-points, spin-polarised): 27 s on 16 vCPUs (AMD EPYC).", "PBEsol+U DFPT permittivity and Born charges with their ground state (22 atoms, 48 k-points, 192-point k-mesh for the field's response in a reduced basis, spin-polarised): 3.5 min on 16 vCPUs (AMD EPYC).", "phonopy, phonon spectrum and thermal properties from given force constants (22 atoms): 8 s on 4 vCPUs (AMD EPYC).", "phonopy, phonon density of states from given force constants (22 atoms): 4 s on 4 vCPUs (AMD EPYC).", "phonopy, phonon dispersion from given force constants (22 atoms): 2 s on 4 vCPUs (AMD EPYC).", "Together these used 26 vCPU-hours."]}}